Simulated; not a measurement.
{"series": "Ions by the loss of X from RhX, in the gas", "what_changes": "the ligand X", "about": "These values are gathered from the members' own records, and the series may have further members that aren't given here. A pair of members is compared in the methods that have both. The methods disagree on it if two put it in opposite orders, each by more than any stated margin, and it's otherwise too close to tell if one is within that margin. Signs are counted likewise. A percentage is null where the mean size is within the margin. Agreement between methods doesn't show that they're right.", "quantities": [{"quantity": "the threshold at 0 K of dissociative attachment, with the electron on what is lost, in eV", "methods_and_checks": ["A threshold is the least energy that an electron has to bring for the parts at rest, with no barrier or resonance calculated, and a negative one means that the step gives out energy. Single points in PySCF, in a triple-zeta basis with diffuse functions (quadruple zeta for CCSD(T)), on ωB97X-D3(BJ) structures, with a shared spin–orbit shift and, unless the value is vertical, zero-point energy. A member may never have been made. Each ion has the lowest form that any start reached. Other isomers weren't searched for, and may lie lower. Thresholds of attachment aren't checked against measurements."], "members": [{"member": "e⁻ + RhCp → Rh + Cp⁻ (X = Cp)", "note": "The doublet of Rh lies too close to its quartet to be sure of its spin. One determinant may give only part of the spin–orbit lowering of the free Rh, so thresholds that produce it may be too high.", "ωB97M-V": 1.51, "PBE0-D3(BJ)": 1.35, "r²SCAN-D4": 1.43, "B2GP-PLYP-D3(BJ)": 1.4, "CCSD(T)": 1.5}, {"member": "e⁻ + Rh(MeCp) → Rh + MeCp⁻ (X = MeCp, methylcyclopentadienyl)", "note": "The doublet of Rh lies too close to its quartet to be sure of its spin. One determinant may give only part of the spin–orbit lowering of the free Rh, so thresholds that produce it may be too high.", "ωB97M-V": 1.59, "PBE0-D3(BJ)": 1.43, "r²SCAN-D4": 1.52, "B2GP-PLYP-D3(BJ)": 1.49, "CCSD(T)": 1.59}, {"member": "e⁻ + Rh(EtCp) → Rh + EtCp⁻ (X = EtCp, ethylcyclopentadienyl)", "note": "The doublet of Rh lies too close to its quartet to be sure of its spin. One determinant may give only part of the spin–orbit lowering of the free Rh, so thresholds that produce it may be too high.", "ωB97M-V": 1.56, "PBE0-D3(BJ)": 1.39, "r²SCAN-D4": 1.47, "B2GP-PLYP-D3(BJ)": 1.45, "CCSD(T)": 1.56}, {"member": "e⁻ + Rh(C5Me5) → Rh + C5Me5⁻ (X = C5Me5, pentamethylcyclopentadienyl)", "note": "The doublet of Rh lies too close to its quartet to be sure of its spin. One determinant may give only part of the spin–orbit lowering of the free Rh, so thresholds that produce it may be too high.", "ωB97M-V": 1.79, "PBE0-D3(BJ)": 1.63, "r²SCAN-D4": 1.75, "B2GP-PLYP-D3(BJ)": 1.79}, {"member": "e⁻ + Rh(allyl) → Rh + allyl⁻ (X = allyl, allyl)", "note": "The doublet of Rh lies too close to its quartet to be sure of its spin. One determinant may give only part of the spin–orbit lowering of the free Rh, so thresholds that produce it may be too high.", "ωB97M-V": 2.56, "PBE0-D3(BJ)": 2.48, "r²SCAN-D4": 2.65, "B2GP-PLYP-D3(BJ)": 2.83, "CCSD(T)": 2.79}, {"member": "e⁻ + RhH → Rh + H⁻ (X = H)", "note": "The doublet of Rh lies too close to its quartet to be sure of its spin. One determinant may give only part of the spin–orbit lowering of the free Rh, so thresholds that produce it may be too high.", "ωB97M-V": 2.22, "PBE0-D3(BJ)": 2.22, "r²SCAN-D4": 2.27, "B2GP-PLYP-D3(BJ)": 2.25, "CCSD(T)": 2.16}, {"member": "e⁻ + RhMe → Rh + CH3⁻ (X = Me)", "note": "The singlet of RhMe lies too close to its triplet to be sure of its spin. The doublet of Rh lies too close to its quartet to be sure of its spin. Its own record has more doubts.", "ωB97M-V": 2.39, "PBE0-D3(BJ)": 2.4, "r²SCAN-D4": 2.45, "B2GP-PLYP-D3(BJ)": 2.37, "CCSD(T)": 2.31}, {"member": "e⁻ + Rh(SiH3) → Rh + SiH3⁻ (X = SiH3, silyl)", "note": "The doublet of Rh lies too close to its quartet to be sure of its spin. One determinant may give only part of the spin–orbit lowering of the free Rh, so thresholds that produce it may be too high.", "ωB97M-V": 1.47, "PBE0-D3(BJ)": 1.47, "r²SCAN-D4": 1.59, "B2GP-PLYP-D3(BJ)": 1.59, "CCSD(T)": 1.47}, {"member": "e⁻ + RhF → Rh + F⁻ (X = F)", "note": "In r²SCAN-D4, RhF slid away from the electronic state that it started in. The doublet of Rh lies too close to its quartet to be sure of its spin. Its own record has more doubts.", "ωB97M-V": 0.9, "PBE0-D3(BJ)": 0.63, "r²SCAN-D4": 0.75, "B2GP-PLYP-D3(BJ)": 0.55, "CCSD(T)": 0.61}, {"member": "e⁻ + RhCl → Rh + Cl⁻ (X = Cl)", "note": "The doublet of Rh lies too close to its quartet to be sure of its spin. One determinant may give only part of the spin–orbit lowering of the free Rh, so thresholds that produce it may be too high.", "ωB97M-V": 0.14, "PBE0-D3(BJ)": -0.01, "r²SCAN-D4": 0.0, "B2GP-PLYP-D3(BJ)": -0.04, "CCSD(T)": -0.06}, {"member": "e⁻ + RhBr → Rh + Br⁻ (X = Br)", "note": "The doublet of Rh lies too close to its quartet to be sure of its spin. One determinant may give only part of the spin–orbit lowering of the free Rh, so thresholds that produce it may be too high.", "ωB97M-V": -0.03, "PBE0-D3(BJ)": -0.17, "r²SCAN-D4": -0.18, "B2GP-PLYP-D3(BJ)": -0.17, "CCSD(T)": -0.23}, {"member": "e⁻ + RhI → Rh + I⁻ (X = I)", "note": "The doublet of Rh lies too close to its quartet to be sure of its spin. One determinant may give only part of the spin–orbit lowering of the free Rh, so thresholds that produce it may be too high.", "ωB97M-V": -0.19, "PBE0-D3(BJ)": -0.3, "r²SCAN-D4": -0.32, "B2GP-PLYP-D3(BJ)": -0.27, "CCSD(T)": -0.36}, {"member": "e⁻ + Rh(NH2) → Rh + NH2⁻ (X = NH2, amido)", "note": "The doublet of Rh lies too close to its quartet to be sure of its spin. One determinant may give only part of the spin–orbit lowering of the free Rh, so thresholds that produce it may be too high.", "ωB97M-V": 2.07, "PBE0-D3(BJ)": 1.96, "r²SCAN-D4": 2.04, "B2GP-PLYP-D3(BJ)": 1.84, "CCSD(T)": 1.82}, {"member": "e⁻ + Rh(NMe2) → Rh + NMe2⁻ (X = NMe2, dimethylamido)", "note": "The doublet of Rh lies too close to its quartet to be sure of its spin. One determinant may give only part of the spin–orbit lowering of the free Rh, so thresholds that produce it may be too high.", "ωB97M-V": 1.84, "PBE0-D3(BJ)": 1.73, "r²SCAN-D4": 1.84, "B2GP-PLYP-D3(BJ)": 1.74, "CCSD(T)": 1.75}, {"member": "e⁻ + Rh(OH) → Rh + OH⁻ (X = OH, hydroxo)", "note": "The doublet of Rh lies too close to its quartet to be sure of its spin. One determinant may give only part of the spin–orbit lowering of the free Rh, so thresholds that produce it may be too high.", "ωB97M-V": 1.51, "PBE0-D3(BJ)": 1.34, "r²SCAN-D4": 1.44, "B2GP-PLYP-D3(BJ)": 1.22, "CCSD(T)": 1.24}, {"member": "e⁻ + Rh(OMe) → Rh + OCH3⁻ (X = OMe, methoxo)", "note": "The doublet of Rh lies too close to its quartet to be sure of its spin. One determinant may give only part of the spin–orbit lowering of the free Rh, so thresholds that produce it may be too high.", "ωB97M-V": 1.21, "PBE0-D3(BJ)": 1.0, "r²SCAN-D4": 1.13, "B2GP-PLYP-D3(BJ)": 0.98, "CCSD(T)": 1.01}, {"member": "e⁻ + Rh(O2CH) → Rh + O2CH⁻ (X = O2CH, formato)", "note": "The doublet of Rh lies too close to its quartet to be sure of its spin. One determinant may give only part of the spin–orbit lowering of the free Rh, so thresholds that produce it may be too high.", "ωB97M-V": 0.46, "PBE0-D3(BJ)": 0.18, "r²SCAN-D4": 0.29, "B2GP-PLYP-D3(BJ)": 0.2, "CCSD(T)": 0.25}, {"member": "e⁻ + Rh(OAc) → Rh + OAc⁻ (X = OAc, acetato)", "note": "The doublet of Rh lies too close to its quartet to be sure of its spin. One determinant may give only part of the spin–orbit lowering of the free Rh, so thresholds that produce it may be too high.", "ωB97M-V": 0.62, "PBE0-D3(BJ)": 0.36, "r²SCAN-D4": 0.47, "B2GP-PLYP-D3(BJ)": 0.38, "CCSD(T)": 0.41}, {"member": "e⁻ + Rh(acac) → Rh + acac⁻ (X = acac, acetylacetonato)", "note": "The methods disagree on the spin of Rh(acac): the triplet is lower in B2GP-PLYP-D3(BJ), by up to 0.03 eV. The relaxed Rh(acac) is taken as the singlet in every method. In ωB97M-V, Rh(acac) is a mixture of spins (⟨S²⟩ is 0.41, against 0.00 for a pure singlet), and no energy is corrected for that. Its own record has more doubts.", "ωB97M-V": 0.75, "PBE0-D3(BJ)": 0.53, "r²SCAN-D4": 0.69, "B2GP-PLYP-D3(BJ)": 0.51, "CCSD(T)": 0.6}, {"member": "e⁻ + Rh(hfac) → Rh + hfac⁻ (X = hfac, hexafluoroacetylacetonato)", "note": "The singlet of Rh(hfac) lies too close to its triplet to be sure of its spin. The doublet of Rh lies too close to its quartet to be sure of its spin. Its own record has more doubts.", "ωB97M-V": -0.15, "PBE0-D3(BJ)": -0.34, "r²SCAN-D4": -0.25, "B2GP-PLYP-D3(BJ)": -0.29}, {"member": "e⁻ + Rh(thd) → Rh + thd⁻ (X = thd, 2,2,6,6-tetramethyl-3,5-heptanedionato)", "note": "The triplet of Rh(thd) lies too close to its singlet to be sure of its spin. In ωB97M-V, Rh(thd) is a mixture of spins (⟨S²⟩ is 0.38, against 0.00 for a pure singlet), and no energy is corrected for that. Its own record has more doubts.", "ωB97M-V": 0.72, "PBE0-D3(BJ)": 0.52, "r²SCAN-D4": 0.67, "B2GP-PLYP-D3(BJ)": 0.52}, {"member": "e⁻ + Rh(Me-amd) → Rh + Me-amd⁻ (X = Me-amd, N,N'-dimethylacetamidinato)", "note": "The triplet of Rh(Me-amd) lies too close to its singlet to be sure of its spin. In the reference determinant of CCSD(T), Rh(Me-amd) is a mixture of spins (⟨S²⟩ is 0.49, against 0.00 for a pure singlet), which makes CCSD(T) and B2GP-PLYP-D3(BJ) less sure. Its own record has more doubts.", "ωB97M-V": 1.33, "PBE0-D3(BJ)": 1.17, "r²SCAN-D4": 1.25, "B2GP-PLYP-D3(BJ)": 1.2, "CCSD(T)": 1.28}, {"member": "e⁻ + Rh(iPr-amd) → Rh + iPr-amd⁻ (X = iPr-amd, N,N'-diisopropylacetamidinato)", "note": "The triplet of Rh(iPr-amd) lies too close to its singlet to be sure of its spin. In ωB97M-V, Rh(iPr-amd) is a mixture of spins (⟨S²⟩ is 0.16, against 0.00 for a pure singlet), and no energy is corrected for that. Its own record has more doubts.", "ωB97M-V": 1.26, "PBE0-D3(BJ)": 1.11, "r²SCAN-D4": 1.19, "B2GP-PLYP-D3(BJ)": 1.16}, {"member": "e⁻ + Rh(dmae) → Rh + dmae⁻ (X = dmae, 2-dimethylaminoethoxo)", "note": "The triplet of Rh(dmae) lies too close to its singlet to be sure of its spin. In ωB97M-V, Rh(dmae) is a mixture of spins (⟨S²⟩ is 0.29, against 0.00 for a pure singlet), and no energy is corrected for that. Its own record has more doubts.", "ωB97M-V": 1.67, "PBE0-D3(BJ)": 1.42, "r²SCAN-D4": 1.56, "B2GP-PLYP-D3(BJ)": 1.53, "CCSD(T)": 1.64}], "agreement": {"margin": 0.05, "all methods": {"on_each_member's_sign": {"agree": 22, "disagree": 1, "too_close_to_tell": 1}, "on_each_pair's_order": {"agree": 256, "disagree": 3, "too_close_to_tell": 17}}, "PBE0-D3(BJ) against ωB97M-V": {"on_each_member's_sign": {"agree": 22, "disagree": 0, "too_close_to_tell": 2}, "on_each_pair's_order": {"agree": 261, "disagree": 1, "too_close_to_tell": 14}, "mean_difference": -0.154, "mean_absolute_difference_as_percent_of_the_mean_size": 12.4, "mean_absolute_difference_in_changes_between_members_as_percent_of_their_mean_size": 9.8}, "r²SCAN-D4 against ωB97M-V": {"on_each_member's_sign": {"agree": 22, "disagree": 0, "too_close_to_tell": 2}, "on_each_pair's_order": {"agree": 262, "disagree": 2, "too_close_to_tell": 12}, "mean_difference": -0.0625, "mean_absolute_difference_as_percent_of_the_mean_size": 7.1, "mean_absolute_difference_in_changes_between_members_as_percent_of_their_mean_size": 9.5}, "B2GP-PLYP-D3(BJ) against ωB97M-V": {"on_each_member's_sign": {"agree": 22, "disagree": 0, "too_close_to_tell": 2}, "on_each_pair's_order": {"agree": 257, "disagree": 3, "too_close_to_tell": 16}, "mean_difference": -0.124, "mean_absolute_difference_as_percent_of_the_mean_size": 12.7, "mean_absolute_difference_in_changes_between_members_as_percent_of_their_mean_size": 16.1}, "CCSD(T) against ωB97M-V": {"on_each_member's_sign": {"agree": 18, "disagree": 1, "too_close_to_tell": 1}, "on_each_pair's_order": {"agree": 181, "disagree": 0, "too_close_to_tell": 9}, "mean_difference": -0.112, "mean_absolute_difference_as_percent_of_the_mean_size": 10.4, "mean_absolute_difference_in_changes_between_members_as_percent_of_their_mean_size": 15.3}}}, {"quantity": "the threshold at 0 K of dissociative ionisation, in eV", "methods_and_checks": ["A threshold is the least energy that an electron has to bring for the parts at rest, with no barrier or resonance calculated, and a negative one means that the step gives out energy. Single points in PySCF, in a triple-zeta basis with diffuse functions (quadruple zeta for CCSD(T)), on ωB97X-D3(BJ) structures, with a shared spin–orbit shift and, unless the value is vertical, zero-point energy. A member may never have been made. Each ion has the lowest form that any start reached. Other isomers weren't searched for, and may lie lower. The check that follows covers only the members that are marked as within it. On 16 measured thresholds of dissociative ionisation (of halomethanes, three hydrides and three carbonyls), ωB97M-V is off by a mean of 0.25 eV (2.1%), which passes the limit of 3% that was set beforehand, as do its trends."], "members": [{"member": "e⁻ + RhCp → Rh⁺ + Cp + 2 e⁻ (X = Cp)", "note": "CCSD(T) is unsure, since its triples move it by 0.63 eV for this value. One determinant may give only part of the spin–orbit lowering of the free Rh⁺, so thresholds that produce it may be too high.", "ωB97M-V": 10.41, "PBE0-D3(BJ)": 10.6, "r²SCAN-D4": 10.82, "B2GP-PLYP-D3(BJ)": 10.63, "CCSD(T)": 10.75}, {"member": "e⁻ + Rh(MeCp) → Rh⁺ + MeCp + 2 e⁻ (X = MeCp, methylcyclopentadienyl)", "note": "ωB97M-V is 0.38 eV from CCSD(T) for this value, so the main value is unsure. CCSD(T) is unsure, since its triples move it by 0.64 eV for this value. Its own record has more doubts.", "ωB97M-V": 10.3, "PBE0-D3(BJ)": 10.5, "r²SCAN-D4": 10.72, "B2GP-PLYP-D3(BJ)": 10.54, "CCSD(T)": 10.68}, {"member": "e⁻ + Rh(EtCp) → Rh⁺ + EtCp + 2 e⁻ (X = EtCp, ethylcyclopentadienyl)", "note": "ωB97M-V is 0.39 eV from CCSD(T) for this value, so the main value is unsure. CCSD(T) is unsure, since its triples move it by 0.65 eV for this value. Its own record has more doubts.", "ωB97M-V": 10.33, "PBE0-D3(BJ)": 10.52, "r²SCAN-D4": 10.75, "B2GP-PLYP-D3(BJ)": 10.58, "CCSD(T)": 10.72}, {"member": "e⁻ + Rh(C5Me5) → Rh⁺ + C5Me5 + 2 e⁻ (X = C5Me5, pentamethylcyclopentadienyl)", "note": "One determinant may give only part of the spin–orbit lowering of the free Rh⁺, so thresholds that produce it may be too high.", "ωB97M-V": 10.16, "PBE0-D3(BJ)": 10.35, "r²SCAN-D4": 10.61, "B2GP-PLYP-D3(BJ)": 10.5}, {"member": "e⁻ + Rh(allyl) → Rh⁺ + allyl + 2 e⁻ (X = allyl, allyl)", "note": "ωB97M-V is 0.55 eV from CCSD(T) for this value, so the main value is unsure. CCSD(T) is unsure, since its triples move it by 0.84 eV for this value. Its own record has more doubts.", "ωB97M-V": 10.16, "PBE0-D3(BJ)": 10.41, "r²SCAN-D4": 10.7, "B2GP-PLYP-D3(BJ)": 10.69, "CCSD(T)": 10.71}, {"member": "e⁻ + RhH → Rh⁺ + H + 2 e⁻ (X = H)", "note": "One determinant may give only part of the spin–orbit lowering of the free Rh⁺, so thresholds that produce it may be too high.", "ωB97M-V": 10.09, "PBE0-D3(BJ)": 10.33, "r²SCAN-D4": 10.65, "B2GP-PLYP-D3(BJ)": 10.16, "CCSD(T)": 10.32}, {"member": "e⁻ + RhMe → Rh⁺ + CH3 + 2 e⁻ (X = Me)", "note": "The singlet of RhMe lies too close to its triplet to be sure of its spin. One determinant may give only part of the spin–orbit lowering of the free Rh⁺, so thresholds that produce it may be too high.", "ωB97M-V": 9.55, "PBE0-D3(BJ)": 9.86, "r²SCAN-D4": 10.02, "B2GP-PLYP-D3(BJ)": 9.72, "CCSD(T)": 9.8}, {"member": "e⁻ + Rh(SiH3) → Rh⁺ + SiH3 + 2 e⁻ (X = SiH3, silyl)", "note": "One determinant may give only part of the spin–orbit lowering of the free Rh⁺, so thresholds that produce it may be too high.", "ωB97M-V": 10.02, "PBE0-D3(BJ)": 10.31, "r²SCAN-D4": 10.57, "B2GP-PLYP-D3(BJ)": 10.23, "CCSD(T)": 10.28}, {"member": "e⁻ + RhF → Rh⁺ + F + 2 e⁻ (X = F)", "note": "In r²SCAN-D4, RhF slid away from the electronic state that it started in. One determinant may give only part of the spin–orbit lowering of the free Rh⁺, so thresholds that produce it may be too high.", "ωB97M-V": 11.34, "PBE0-D3(BJ)": 11.37, "r²SCAN-D4": 11.74, "B2GP-PLYP-D3(BJ)": 11.3, "CCSD(T)": 11.39}, {"member": "e⁻ + RhCl → Rh⁺ + Cl + 2 e⁻ (X = Cl)", "note": "One determinant may give only part of the spin–orbit lowering of the free Rh⁺, so thresholds that produce it may be too high.", "ωB97M-V": 10.84, "PBE0-D3(BJ)": 11.04, "r²SCAN-D4": 11.28, "B2GP-PLYP-D3(BJ)": 10.87, "CCSD(T)": 10.9}, {"member": "e⁻ + RhBr → Rh⁺ + Br + 2 e⁻ (X = Br)", "note": "The spin–orbit shift, which is only rough for a transition metal's ions, is 0.15 eV for this value. One determinant may give only part of the spin–orbit lowering of the free Rh⁺, so thresholds that produce it may be too high.", "ωB97M-V": 10.31, "PBE0-D3(BJ)": 10.62, "r²SCAN-D4": 10.86, "B2GP-PLYP-D3(BJ)": 10.46, "CCSD(T)": 10.46}, {"member": "e⁻ + RhI → Rh⁺ + I + 2 e⁻ (X = I)", "note": "The spin–orbit shift, which is only rough for a transition metal's ions, is 0.28 eV for this value. One determinant may give only part of the spin–orbit lowering of the free Rh⁺, so thresholds that produce it may be too high.", "ωB97M-V": 9.85, "PBE0-D3(BJ)": 10.19, "r²SCAN-D4": 10.39, "B2GP-PLYP-D3(BJ)": 10.04, "CCSD(T)": 10.01}, {"member": "e⁻ + Rh(NH2) → Rh⁺ + NH2 + 2 e⁻ (X = NH2, amido)", "note": "One determinant may give only part of the spin–orbit lowering of the free Rh⁺, so thresholds that produce it may be too high.", "ωB97M-V": 9.84, "PBE0-D3(BJ)": 10.03, "r²SCAN-D4": 10.28, "B2GP-PLYP-D3(BJ)": 9.89, "CCSD(T)": 9.98}, {"member": "e⁻ + Rh(NMe2) → Rh⁺ + NMe2 + 2 e⁻ (X = NMe2, dimethylamido)", "note": "One determinant may give only part of the spin–orbit lowering of the free Rh⁺, so thresholds that produce it may be too high.", "ωB97M-V": 9.41, "PBE0-D3(BJ)": 9.65, "r²SCAN-D4": 9.95, "B2GP-PLYP-D3(BJ)": 9.6, "CCSD(T)": 9.7}, {"member": "e⁻ + Rh(OH) → Rh⁺ + OH + 2 e⁻ (X = OH, hydroxo)", "note": "One determinant may give only part of the spin–orbit lowering of the free Rh⁺, so thresholds that produce it may be too high.", "ωB97M-V": 10.33, "PBE0-D3(BJ)": 10.44, "r²SCAN-D4": 10.76, "B2GP-PLYP-D3(BJ)": 10.35, "CCSD(T)": 10.45}, {"member": "e⁻ + Rh(OMe) → Rh⁺ + OCH3 + 2 e⁻ (X = OMe, methoxo)", "note": "One determinant may give only part of the spin–orbit lowering of the free Rh⁺, so thresholds that produce it may be too high.", "ωB97M-V": 9.78, "PBE0-D3(BJ)": 9.9, "r²SCAN-D4": 10.22, "B2GP-PLYP-D3(BJ)": 9.88, "CCSD(T)": 9.99}, {"member": "e⁻ + Rh(O2CH) → Rh⁺ + O2CH + 2 e⁻ (X = O2CH, formato)", "note": "One determinant may give only part of the spin–orbit lowering of the free Rh⁺, so thresholds that produce it may be too high.", "ωB97M-V": 11.06, "PBE0-D3(BJ)": 11.04, "r²SCAN-D4": 11.2, "B2GP-PLYP-D3(BJ)": 11.21, "CCSD(T)": 11.26}, {"member": "e⁻ + Rh(OAc) → Rh⁺ + OAc + 2 e⁻ (X = OAc, acetato)", "note": "One determinant may give only part of the spin–orbit lowering of the free Rh⁺, so thresholds that produce it may be too high.", "ωB97M-V": 10.96, "PBE0-D3(BJ)": 10.91, "r²SCAN-D4": 11.04, "B2GP-PLYP-D3(BJ)": 10.94, "CCSD(T)": 11.1}, {"member": "e⁻ + Rh(acac) → Rh⁺ + acac + 2 e⁻ (X = acac, acetylacetonato)", "note": "The methods disagree on the spin of Rh(acac): the triplet is lower in B2GP-PLYP-D3(BJ), by up to 0.03 eV. The relaxed Rh(acac) is taken as the singlet in every method. CCSD(T) is unsure, since its triples move it by 0.61 eV for this value. Its own record has more doubts.", "ωB97M-V": 10.57, "PBE0-D3(BJ)": 10.74, "r²SCAN-D4": 11.1, "B2GP-PLYP-D3(BJ)": 10.72, "CCSD(T)": 10.78}, {"member": "e⁻ + Rh(hfac) → Rh⁺ + hfac + 2 e⁻ (X = hfac, hexafluoroacetylacetonato)", "note": "The singlet of Rh(hfac) lies too close to its triplet to be sure of its spin. One determinant may give only part of the spin–orbit lowering of the free Rh⁺, so thresholds that produce it may be too high.", "ωB97M-V": 10.97, "PBE0-D3(BJ)": 11.17, "r²SCAN-D4": 11.48, "B2GP-PLYP-D3(BJ)": 11.28}, {"member": "e⁻ + Rh(thd) → Rh⁺ + thd + 2 e⁻ (X = thd, 2,2,6,6-tetramethyl-3,5-heptanedionato)", "note": "The triplet of Rh(thd) lies too close to its singlet to be sure of its spin. In ωB97M-V, Rh(thd) is a mixture of spins (⟨S²⟩ is 0.38, against 0.00 for a pure singlet), and no energy is corrected for that. Its own record has more doubts.", "ωB97M-V": 10.64, "PBE0-D3(BJ)": 10.82, "r²SCAN-D4": 11.18, "B2GP-PLYP-D3(BJ)": 10.81}, {"member": "e⁻ + Rh(Me-amd) → Rh⁺ + Me-amd + 2 e⁻ (X = Me-amd, N,N'-dimethylacetamidinato)", "note": "ωB97M-V is 0.35 eV from CCSD(T) for this value, so the main value is unsure. CCSD(T) is unsure, since its triples move it by 0.64 eV for this value. Its own record has more doubts.", "ωB97M-V": 10.12, "PBE0-D3(BJ)": 10.27, "r²SCAN-D4": 10.52, "B2GP-PLYP-D3(BJ)": 10.38, "CCSD(T)": 10.47}, {"member": "e⁻ + Rh(iPr-amd) → Rh⁺ + iPr-amd + 2 e⁻ (X = iPr-amd, N,N'-diisopropylacetamidinato)", "note": "The triplet of Rh(iPr-amd) lies too close to its singlet to be sure of its spin. In ωB97M-V, Rh(iPr-amd) is a mixture of spins (⟨S²⟩ is 0.16, against 0.00 for a pure singlet), and no energy is corrected for that. Its own record has more doubts.", "ωB97M-V": 10.26, "PBE0-D3(BJ)": 10.42, "r²SCAN-D4": 10.69, "B2GP-PLYP-D3(BJ)": 10.55}, {"member": "e⁻ + Rh(dmae) → Rh⁺ + dmae + 2 e⁻ (X = dmae, 2-dimethylaminoethoxo)", "note": "ωB97M-V is 0.40 eV from CCSD(T) for this value, so the main value is unsure. The triplet of Rh(dmae) lies too close to its singlet to be sure of its spin. Its own record has more doubts.", "ωB97M-V": 10.52, "PBE0-D3(BJ)": 10.51, "r²SCAN-D4": 10.77, "B2GP-PLYP-D3(BJ)": 10.75, "CCSD(T)": 10.92}], "agreement": {"margin": 0.05, "all methods": {"on_each_member's_sign": {"agree": 24, "disagree": 0}, "on_each_pair's_order": {"agree": 221, "disagree": 21, "too_close_to_tell": 34}}, "PBE0-D3(BJ) against ωB97M-V": {"on_each_member's_sign": {"agree": 24, "disagree": 0}, "on_each_pair's_order": {"agree": 245, "disagree": 4, "too_close_to_tell": 27}, "mean_difference": 0.174, "mean_absolute_difference_as_percent_of_the_mean_size": 1.8, "mean_absolute_difference_in_changes_between_members_as_percent_of_their_mean_size": 20.8}, "r²SCAN-D4 against ωB97M-V": {"on_each_member's_sign": {"agree": 24, "disagree": 0}, "on_each_pair's_order": {"agree": 241, "disagree": 6, "too_close_to_tell": 29}, "mean_difference": 0.437, "mean_absolute_difference_as_percent_of_the_mean_size": 4.2, "mean_absolute_difference_in_changes_between_members_as_percent_of_their_mean_size": 22.7}, "B2GP-PLYP-D3(BJ) against ωB97M-V": {"on_each_member's_sign": {"agree": 24, "disagree": 0}, "on_each_pair's_order": {"agree": 242, "disagree": 10, "too_close_to_tell": 24}, "mean_difference": 0.178, "mean_absolute_difference_as_percent_of_the_mean_size": 1.8, "mean_absolute_difference_in_changes_between_members_as_percent_of_their_mean_size": 25.7}, "CCSD(T) against ωB97M-V": {"on_each_member's_sign": {"agree": 20, "disagree": 0}, "on_each_pair's_order": {"agree": 167, "disagree": 2, "too_close_to_tell": 21}, "mean_difference": 0.244, "mean_absolute_difference_as_percent_of_the_mean_size": 2.4, "mean_absolute_difference_in_changes_between_members_as_percent_of_their_mean_size": 25.5}}}, {"quantity": "the threshold at 0 K of dissociative attachment, with the electron on what remains, in eV", "methods_and_checks": ["A threshold is the least energy that an electron has to bring for the parts at rest, with no barrier or resonance calculated, and a negative one means that the step gives out energy. Single points in PySCF, in a triple-zeta basis with diffuse functions (quadruple zeta for CCSD(T)), on ωB97X-D3(BJ) structures, with a shared spin–orbit shift and, unless the value is vertical, zero-point energy. A member may never have been made. Each ion has the lowest form that any start reached. Other isomers weren't searched for, and may lie lower. Thresholds of attachment aren't checked against measurements."], "members": [{"member": "e⁻ + RhCp → Rh⁻ + Cp (X = Cp)", "note": "One determinant may give only part of the spin–orbit lowering of the free Rh⁻, so thresholds that produce it may be too high.", "ωB97M-V": 2.29, "PBE0-D3(BJ)": 2.17, "r²SCAN-D4": 2.11, "B2GP-PLYP-D3(BJ)": 2.26, "CCSD(T)": 2.17}, {"member": "e⁻ + Rh(MeCp) → Rh⁻ + MeCp (X = MeCp, methylcyclopentadienyl)", "note": "One determinant may give only part of the spin–orbit lowering of the free Rh⁻, so thresholds that produce it may be too high.", "ωB97M-V": 2.19, "PBE0-D3(BJ)": 2.06, "r²SCAN-D4": 2.01, "B2GP-PLYP-D3(BJ)": 2.18, "CCSD(T)": 2.11}, {"member": "e⁻ + Rh(EtCp) → Rh⁻ + EtCp (X = EtCp, ethylcyclopentadienyl)", "note": "One determinant may give only part of the spin–orbit lowering of the free Rh⁻, so thresholds that produce it may be too high.", "ωB97M-V": 2.22, "PBE0-D3(BJ)": 2.09, "r²SCAN-D4": 2.04, "B2GP-PLYP-D3(BJ)": 2.21, "CCSD(T)": 2.15}, {"member": "e⁻ + Rh(C5Me5) → Rh⁻ + C5Me5 (X = C5Me5, pentamethylcyclopentadienyl)", "note": "One determinant may give only part of the spin–orbit lowering of the free Rh⁻, so thresholds that produce it may be too high.", "ωB97M-V": 2.05, "PBE0-D3(BJ)": 1.91, "r²SCAN-D4": 1.89, "B2GP-PLYP-D3(BJ)": 2.13}, {"member": "e⁻ + Rh(allyl) → Rh⁻ + allyl (X = allyl, allyl)", "note": "One determinant may give only part of the spin–orbit lowering of the free Rh⁻, so thresholds that produce it may be too high.", "ωB97M-V": 2.05, "PBE0-D3(BJ)": 1.97, "r²SCAN-D4": 1.98, "B2GP-PLYP-D3(BJ)": 2.32, "CCSD(T)": 2.13}, {"member": "e⁻ + RhH → Rh⁻ + H (X = H)", "note": "One determinant may give only part of the spin–orbit lowering of the free Rh⁻, so thresholds that produce it may be too high.", "ωB97M-V": 1.98, "PBE0-D3(BJ)": 1.89, "r²SCAN-D4": 1.94, "B2GP-PLYP-D3(BJ)": 1.79, "CCSD(T)": 1.75}, {"member": "e⁻ + RhMe → Rh⁻ + CH3 (X = Me)", "note": "The singlet of RhMe lies too close to its triplet to be sure of its spin. One determinant may give only part of the spin–orbit lowering of the free Rh⁻, so thresholds that produce it may be too high.", "ωB97M-V": 1.44, "PBE0-D3(BJ)": 1.42, "r²SCAN-D4": 1.31, "B2GP-PLYP-D3(BJ)": 1.35, "CCSD(T)": 1.23}, {"member": "e⁻ + Rh(SiH3) → Rh⁻ + SiH3 (X = SiH3, silyl)", "note": "One determinant may give only part of the spin–orbit lowering of the free Rh⁻, so thresholds that produce it may be too high.", "ωB97M-V": 1.91, "PBE0-D3(BJ)": 1.88, "r²SCAN-D4": 1.85, "B2GP-PLYP-D3(BJ)": 1.86, "CCSD(T)": 1.71}, {"member": "e⁻ + RhF → Rh⁻ + F (X = F)", "note": "ωB97M-V is 0.41 eV from CCSD(T) for this value, so the main value is unsure. In r²SCAN-D4, RhF slid away from the electronic state that it started in. Its own record has more doubts.", "ωB97M-V": 3.23, "PBE0-D3(BJ)": 2.94, "r²SCAN-D4": 3.02, "B2GP-PLYP-D3(BJ)": 2.93, "CCSD(T)": 2.82}, {"member": "e⁻ + RhCl → Rh⁻ + Cl (X = Cl)", "note": "ωB97M-V is 0.40 eV from CCSD(T) for this value, so the main value is unsure. One determinant may give only part of the spin–orbit lowering of the free Rh⁻, so thresholds that produce it may be too high.", "ωB97M-V": 2.73, "PBE0-D3(BJ)": 2.6, "r²SCAN-D4": 2.56, "B2GP-PLYP-D3(BJ)": 2.5, "CCSD(T)": 2.33}, {"member": "e⁻ + RhBr → Rh⁻ + Br (X = Br)", "note": "The spin–orbit shift, which is only rough for a transition metal's ions, is 0.16 eV for this value. One determinant may give only part of the spin–orbit lowering of the free Rh⁻, so thresholds that produce it may be too high.", "ωB97M-V": 2.2, "PBE0-D3(BJ)": 2.18, "r²SCAN-D4": 2.14, "B2GP-PLYP-D3(BJ)": 2.09, "CCSD(T)": 1.89}, {"member": "e⁻ + RhI → Rh⁻ + I (X = I)", "note": "The spin–orbit shift, which is only rough for a transition metal's ions, is 0.28 eV for this value. One determinant may give only part of the spin–orbit lowering of the free Rh⁻, so thresholds that produce it may be too high.", "ωB97M-V": 1.74, "PBE0-D3(BJ)": 1.75, "r²SCAN-D4": 1.67, "B2GP-PLYP-D3(BJ)": 1.67, "CCSD(T)": 1.44}, {"member": "e⁻ + Rh(NH2) → Rh⁻ + NH2 (X = NH2, amido)", "note": "One determinant may give only part of the spin–orbit lowering of the free Rh⁻, so thresholds that produce it may be too high.", "ωB97M-V": 1.73, "PBE0-D3(BJ)": 1.59, "r²SCAN-D4": 1.56, "B2GP-PLYP-D3(BJ)": 1.52, "CCSD(T)": 1.41}, {"member": "e⁻ + Rh(NMe2) → Rh⁻ + NMe2 (X = NMe2, dimethylamido)", "note": "One determinant may give only part of the spin–orbit lowering of the free Rh⁻, so thresholds that produce it may be too high.", "ωB97M-V": 1.3, "PBE0-D3(BJ)": 1.21, "r²SCAN-D4": 1.24, "B2GP-PLYP-D3(BJ)": 1.23, "CCSD(T)": 1.12}, {"member": "e⁻ + Rh(OH) → Rh⁻ + OH (X = OH, hydroxo)", "note": "One determinant may give only part of the spin–orbit lowering of the free Rh⁻, so thresholds that produce it may be too high.", "ωB97M-V": 2.21, "PBE0-D3(BJ)": 2.0, "r²SCAN-D4": 2.04, "B2GP-PLYP-D3(BJ)": 1.98, "CCSD(T)": 1.88}, {"member": "e⁻ + Rh(OMe) → Rh⁻ + OCH3 (X = OMe, methoxo)", "note": "One determinant may give only part of the spin–orbit lowering of the free Rh⁻, so thresholds that produce it may be too high.", "ωB97M-V": 1.67, "PBE0-D3(BJ)": 1.46, "r²SCAN-D4": 1.51, "B2GP-PLYP-D3(BJ)": 1.51, "CCSD(T)": 1.42}, {"member": "e⁻ + Rh(O2CH) → Rh⁻ + O2CH (X = O2CH, formato)", "note": "One determinant may give only part of the spin–orbit lowering of the free Rh⁻, so thresholds that produce it may be too high.", "ωB97M-V": 2.95, "PBE0-D3(BJ)": 2.6, "r²SCAN-D4": 2.48, "B2GP-PLYP-D3(BJ)": 2.85, "CCSD(T)": 2.69}, {"member": "e⁻ + Rh(OAc) → Rh⁻ + OAc (X = OAc, acetato)", "note": "One determinant may give only part of the spin–orbit lowering of the free Rh⁻, so thresholds that produce it may be too high.", "ωB97M-V": 2.85, "PBE0-D3(BJ)": 2.47, "r²SCAN-D4": 2.33, "B2GP-PLYP-D3(BJ)": 2.57, "CCSD(T)": 2.52}, {"member": "e⁻ + Rh(acac) → Rh⁻ + acac (X = acac, acetylacetonato)", "note": "The methods disagree on the spin of Rh(acac): the triplet is lower in B2GP-PLYP-D3(BJ), by up to 0.03 eV. The relaxed Rh(acac) is taken as the singlet in every method. In ωB97M-V, Rh(acac) is a mixture of spins (⟨S²⟩ is 0.41, against 0.00 for a pure singlet), and no energy is corrected for that. Its own record has more doubts.", "ωB97M-V": 2.46, "PBE0-D3(BJ)": 2.3, "r²SCAN-D4": 2.39, "B2GP-PLYP-D3(BJ)": 2.35, "CCSD(T)": 2.21}, {"member": "e⁻ + Rh(hfac) → Rh⁻ + hfac (X = hfac, hexafluoroacetylacetonato)", "note": "The singlet of Rh(hfac) lies too close to its triplet to be sure of its spin. One determinant may give only part of the spin–orbit lowering of the free Rh⁻, so thresholds that produce it may be too high.", "ωB97M-V": 2.85, "PBE0-D3(BJ)": 2.74, "r²SCAN-D4": 2.76, "B2GP-PLYP-D3(BJ)": 2.91}, {"member": "e⁻ + Rh(thd) → Rh⁻ + thd (X = thd, 2,2,6,6-tetramethyl-3,5-heptanedionato)", "note": "The triplet of Rh(thd) lies too close to its singlet to be sure of its spin. In ωB97M-V, Rh(thd) is a mixture of spins (⟨S²⟩ is 0.38, against 0.00 for a pure singlet), and no energy is corrected for that. Its own record has more doubts.", "ωB97M-V": 2.53, "PBE0-D3(BJ)": 2.38, "r²SCAN-D4": 2.46, "B2GP-PLYP-D3(BJ)": 2.44}, {"member": "e⁻ + Rh(Me-amd) → Rh⁻ + Me-amd (X = Me-amd, N,N'-dimethylacetamidinato)", "note": "The triplet of Rh(Me-amd) lies too close to its singlet to be sure of its spin. In the reference determinant of CCSD(T), Rh(Me-amd) is a mixture of spins (⟨S²⟩ is 0.49, against 0.00 for a pure singlet), which makes CCSD(T) and B2GP-PLYP-D3(BJ) less sure. Its own record has more doubts.", "ωB97M-V": 2.01, "PBE0-D3(BJ)": 1.83, "r²SCAN-D4": 1.8, "B2GP-PLYP-D3(BJ)": 2.01, "CCSD(T)": 1.9}, {"member": "e⁻ + Rh(iPr-amd) → Rh⁻ + iPr-amd (X = iPr-amd, N,N'-diisopropylacetamidinato)", "note": "The triplet of Rh(iPr-amd) lies too close to its singlet to be sure of its spin. In ωB97M-V, Rh(iPr-amd) is a mixture of spins (⟨S²⟩ is 0.16, against 0.00 for a pure singlet), and no energy is corrected for that. Its own record has more doubts.", "ωB97M-V": 2.15, "PBE0-D3(BJ)": 1.98, "r²SCAN-D4": 1.97, "B2GP-PLYP-D3(BJ)": 2.18}, {"member": "e⁻ + Rh(dmae) → Rh⁻ + dmae (X = dmae, 2-dimethylaminoethoxo)", "note": "The triplet of Rh(dmae) lies too close to its singlet to be sure of its spin. In ωB97M-V, Rh(dmae) is a mixture of spins (⟨S²⟩ is 0.29, against 0.00 for a pure singlet), and no energy is corrected for that. Its own record has more doubts.", "ωB97M-V": 2.4, "PBE0-D3(BJ)": 2.08, "r²SCAN-D4": 2.06, "B2GP-PLYP-D3(BJ)": 2.38, "CCSD(T)": 2.35}], "agreement": {"margin": 0.05, "all methods": {"on_each_member's_sign": {"agree": 24, "disagree": 0}, "on_each_pair's_order": {"agree": 221, "disagree": 21, "too_close_to_tell": 34}}, "PBE0-D3(BJ) against ωB97M-V": {"on_each_member's_sign": {"agree": 24, "disagree": 0}, "on_each_pair's_order": {"agree": 246, "disagree": 4, "too_close_to_tell": 26}, "mean_difference": -0.152, "mean_absolute_difference_as_percent_of_the_mean_size": 6.9, "mean_absolute_difference_in_changes_between_members_as_percent_of_their_mean_size": 20.7}, "r²SCAN-D4 against ωB97M-V": {"on_each_member's_sign": {"agree": 24, "disagree": 0}, "on_each_pair's_order": {"agree": 242, "disagree": 6, "too_close_to_tell": 28}, "mean_difference": -0.167, "mean_absolute_difference_as_percent_of_the_mean_size": 7.6, "mean_absolute_difference_in_changes_between_members_as_percent_of_their_mean_size": 22.5}, "B2GP-PLYP-D3(BJ) against ωB97M-V": {"on_each_member's_sign": {"agree": 24, "disagree": 0}, "on_each_pair's_order": {"agree": 242, "disagree": 10, "too_close_to_tell": 24}, "mean_difference": -0.08, "mean_absolute_difference_as_percent_of_the_mean_size": 5.3, "mean_absolute_difference_in_changes_between_members_as_percent_of_their_mean_size": 26.0}, "CCSD(T) against ωB97M-V": {"on_each_member's_sign": {"agree": 20, "disagree": 0}, "on_each_pair's_order": {"agree": 167, "disagree": 3, "too_close_to_tell": 20}, "mean_difference": -0.217, "mean_absolute_difference_as_percent_of_the_mean_size": 10.3, "mean_absolute_difference_in_changes_between_members_as_percent_of_their_mean_size": 25.4}}}]}